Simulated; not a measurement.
{"formula": "YRh3Si2", "space_group": "Imma", "property": "electron–phonon coupling and superconductivity", "method": {"name": "Harmonic phonons and their coupling to the electrons by linear response in r²SCAN, without spin–orbit coupling, and then the isotropic Eliashberg equations, with an assumed μ* of 0.13, the conventional value (arXiv:cond-mat/9604124), which we take at the phonons' root mean square energy", "program": "dft", "known_error": "In our tests on 39 superconductors it gave 0.3 to 5.5 times the measured transition temperature, and typically 1.3 times, on 20 its λ was typically 1.5 times the value inferred from experiment, and a few metals that hardly superconduct, or don't, got transitions of up to 12 K."}, "notes": ["The mesh of phonons stands for a supercell 11 Å wide. The electrons' smearing of 0.4 eV, with which the phonons were calculated, can hide a weak charge-density wave. For the sums over the Fermi surface, the phonons and their coupling were interpolated onto a much denser mesh.", "A transition temperature of zero means that none was found down to 0.1 K."], "caution": "The crystal's structure or ground state is in some doubt; see the notes after the results.", "values": {"electron_phonon_coupling_lambda": 0.16, "lambda_by_the_element_that_moves": {"Y": 0.03, "Rh": 0.09, "Si": 0.04}, "three_lowest_branches_share_of_lambda_percent": 32, "most_strongly_coupled_share_of_the_zone_that_gives_half_of_lambda_percent": 33, "superconducting_temperature_K": 0.0, "superconducting_temperature_at_other_mu_star_K": {"0.10": 0, "0.16": 0}, "superconducting_temperature_anisotropic_K": 0.0, "sommerfeld_coefficient_with_phonon_enhancement_mJ_per_K2_per_mol_of_formula_units": 2.5, "states_of_both_spins_at_fermi_level_per_eV_per_atom": 0.15, "plasma_energy_eV": 2.7, "root_mean_square_fermi_speed_1e6_m_per_s": 0.54, "coupling_weighted_logarithmic_mean_phonon_energy_meV": 15, "coupling_weighted_root_mean_square_phonon_energy_meV": 23, "lambda_times_mean_square_phonon_energy_meV2": 85, "phonon_energy_below_which_half_of_lambda_lies_meV": 15, "highest_phonon_energy_meV": 59}, "structure": {"cell": {"a": 7.133, "b": 9.571, "c": 5.522}, "sites": [["Y", "4e", 0, 0.25, 0.7081], ["Rh", "4c", 0.25, 0.25, 0.25], ["Rh", "8f", 0.2848, 0, 0], ["Si", "8h", 0, 0.078, 0.1954]], "relaxed_in": "r²SCAN", "starting_structure": "a calculated one from the Materials Project"}, "ground_state": {"method": "r²SCAN", "program": "dft", "energy_above_hull_meV_per_atom": 0, "magnetic_order": "none"}, "notes_on_the_results": {"notes": ["With an eighth of the points on the mesh for the Fermi surface, λ comes out within 1%. The full mesh's density of states is within 3% of the converged one. The phonons' own mesh wasn't refined.", "The remaining notes are on the crystal's structure and ground state.", "Learned potentials relaxed some other structures of this formula and put them higher, and DFT didn't calculate them, so one may still be lower."]}, "run_times": {"this_property": ["r²SCAN single point (12 atoms, 48 k-points): 8 s on 4 vCPUs (AMD EPYC).", "r²SCAN single point (12 atoms, 576 k-points): 9 s on 16 vCPUs (AMD EPYC).", "r²SCAN relaxation (12 atoms, 192 k-points, 2 steps): 8 s on 16 vCPUs (AMD EPYC).", "r²SCAN DFPT electron–phonon coupling with its ground state, Boltzmann resistivity and Eliashberg equations (12 atoms, 6×6×6 k-mesh, 2×2×2 q-mesh, 16×16×16 fine k- and q-mesh): 15 min on 60 vCPUs (AMD EPYC).", "Together these used 15 vCPU-hours."]}}